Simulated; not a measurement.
{"formula": "Tm2MgGe2", "space_group": "P4/mbm", "property": "surface energy and work function", "of": {"face": "(1 0 0)", "termination": "half a plane of Mg, with Ge at 0.89 Å beneath it as cut"}, "method": {"name": "r²SCAN on a slab", "program": "our DFT code", "known_error": "In our r²SCAN tests, work functions were 0.2 eV too low on average and up to 0.7 (37 faces of 16 crystals), and five elements' mean surface energies within 21% of measurement; compounds' are untested."}, "notes": ["The surface stress is rough: in our test on one face of a metal, it went from 0.8 to 1.9 N/m with the mesh and the thickness.", "The cut leaves half of one plane on each side, and a face that ends in a whole plane can have very different values.", "The slab is bare and stoichiometric. A learned potential (PET-OMat) chose its cut and starting positions, from which r²SCAN relaxed it. A reconstruction may have been missed, and no other thickness was tried.", "The remaining notes are on the crystal's structure and ground state.", "Tm is calculated as trivalent, with its 4f electrons held in the core, so their moment and levels are left out. Its PAW file is pslibrary's, regenerated with an added f projector that was set by agreement with VASP."], "values": {"surface_energy_J_per_m2": 1.31, "work_function_eV": 3.94, "tensile_surface_stress_averaged_over_directions_N_per_m": 0.8, "outer_atoms_move_out_from_slab_middle_A": {"Mg": -0.05}}, "structure": {"cell": {"a": 7.152, "c": 4.169}, "sites": [["Tm", "4g", 0.1774, 0.6774, 0], ["Mg", "2b", 0, 0, 0.5], ["Ge", "4h", 0.376, 0.876, 0.5]], "relaxed_in": "r²SCAN", "starting_structure": "a calculated one from the Materials Project", "slab": {"atoms": 40, "thickness_A": 14.3, "surface_cell": {"a": 4.17, "b": 14.3, "gamma": 90.0}}}, "ground_state": {"method": "r²SCAN", "program": "our DFT code", "energy_above_hull_meV_per_atom": 0, "magnetic_order_without_4f_moments": "none"}, "notes_on_the_results": {"notes": ["The cut breaks 13.4 Tm–Ge (3.02 Å), 13.4 Tm–Mg (3.36 Å), 6.7 Mg–Ge (2.83 Å), 3.4 Ge–Ge (2.51 Å) and 3.4 Tm–Tm (3.59 Å) bonds per nm², for the two new faces together.", "Another cut of this face gives 1.31 J/m², as the mean of its two sides."]}, "run_times": {"this_property": ["The learned potential PET-OMat, first guess at the structure, which DFT may not use (10 atoms): 11 s on 4 vCPUs (AMD EPYC).", "The learned potential PET-OMat, screening and relaxations of candidate slabs, 3 runs (at most 112 atoms): from 43 s (1 face) to 2.8 min (12 faces) on 16 vCPUs (AMD EPYC), summing to 4.3 min.", "Our DFT code, r²SCAN relaxation in a fixed cell, 5 runs (cell with vacuum): from 41 s (20 atoms, 54 k-points, 5 steps) to 67 s (30 atoms, 36 k-points, 4 steps) on 16 vCPUs (AMD EPYC), summing to 4.8 min.", "Our DFT code, r²SCAN single point, 9 runs: from 13 s (10 atoms, 1,014 k-points) to 83 s (40 atoms, 52 k-points, cell with vacuum) on 16 vCPUs (AMD EPYC), summing to 6.4 min.", "Together these used 4.2 vCPU-hours.", "These runs were for 5 cuts of its faces together."]}}